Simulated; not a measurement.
{"formula": "LaGa2", "space_group": "I4_1/amd", "property": "electric field gradients and quadrupole couplings", "method": {"name": "r²SCAN", "program": "dft", "known_error": "In our tests on 74 crystals, 83 quadrupole couplings of various elements lay typically 10% from the measured ones, and within 25% four times in five, though small ones can be far off."}, "notes": ["The gradients are for atoms at rest. Vzz is the tensor's principal value of largest size. A coupling is the size of eQVzz/h, for the isotope's tabulated quadrupole moment Q (Stone, IAEA, INDC(NDS)-0833, 2021)."], "caution": "Some of these results are doubtful; see the notes after them.", "values": {"sites": {"La": {"Vzz_1e21_V_per_m2": -1.5, "asymmetry": 0.0, "isotope": "139La", "quadrupole_coupling_size_MHz": 7.46, "highest_NQR_line_MHz": 1.6}, "Ga": {"Vzz_1e21_V_per_m2": 0.86, "asymmetry": 0.87, "Vzz_axis": "at right angles to c", "isotope": "69Ga", "quadrupole_coupling_size_MHz": 3.57, "highest_NQR_line_MHz": 2.0}}}, "structure": {"origin_choice": 2, "cell": {"a": 4.362, "c": 15.004}, "sites": [["La", "4a", 0, 0.75, 0.125], ["Ga", "8e", 0, 0.25, 0.292]], "relaxed_in": "r²SCAN", "starting_structure": "a calculated one from the Alexandria database"}, "ground_state": {"method": "r²SCAN", "program": "dft", "energy_above_hull_meV_per_atom": 23, "magnetic_order": "none"}, "notes_on_the_results": {"notes": ["By Löwdin's projections, Ga's p orbital along the axis of Vzz holds 0.75 electrons, and the two across it 0.79 each on average. These counts move charge from anions to cations, so they compare only between sites with like neighbours, and to about 0.03 electron. In our tests an imbalance of under 0.2 electron followed the gradient poorly.", "At La, a coarser mesh of k-points may change the gradient by up to a quarter, or by 0.04 × 10²¹ V/m² where it is small.", "Where the asymmetry is near 1, Vzz's sign and axis say little.", "The remaining notes are on the crystal's structure and ground state.", "The crystal lies 23 meV per atom above another structure of this formula, a measured one (COD 8101139) in space group P6/mmm."]}, "run_times": {"this_property": ["r²SCAN single point with electric field gradients (6 atoms, 3,087 k-points): 14 s on 16 vCPUs (AMD EPYC).", "r²SCAN single point with electric field gradients (6 atoms, 1,728 k-points): 24 s on 4 vCPUs (AMD EPYC).", "r²SCAN single point (6 atoms, 800 k-points): 20 s on 4 vCPUs (AMD EPYC).", "Together these used 6.7 vCPU-minutes."]}}